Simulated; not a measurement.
{"formula": "TlIn2Br3", "space_group": "P2_1/m", "property": "spin–orbit splittings at the band edges", "method": {"name": "r²SCAN with spin–orbit coupling", "program": "dft", "known_error": "In our tests on 11 semiconductors with no atom heavier than tellurium, r²SCAN's split-off energies were typically 5% under the measured ones (in Carrier and Wei, arXiv:cond-mat/0403409), while its gaps are usually too narrow, and its spin splittings have had only one test against measurement (Sakano et al., arXiv:1205.3005)."}, "notes": ["The bands, and so the gap, were made self-consistent with spin–orbit coupling, with no atom moved.", "The crystal has an inversion, which with time reversal keeps every level twofold, so no band's spins are split.", "Coordinates of k are in the reciprocal axes of the conventional cell.", "The remaining notes are on the crystal's structure and ground state.", "Without spin–orbit coupling, the gap in r²SCAN+rVV10 of a halide of Tl or Pb is typically about 10% too narrow."], "caution": "The crystal's structure or ground state is in some doubt; see the notes after the results.", "structure": {"cell": {"a": 6.526, "b": 4.566, "c": 12.903, "beta": 96.76}, "sites": [["Tl", "2e", 0.0976, 0.25, 0.2044], ["In", "2e", 0.2937, 0.25, 0.87], ["In", "2e", 0.325, 0.25, 0.5375], ["Br", "2e", 0.5776, 0.25, 0.2824], ["Br", "2e", 0.7262, 0.25, 0.953], ["Br", "2e", 0.9104, 0.25, 0.6133]], "relaxed_in": "r²SCAN+rVV10", "starting_structure": "a guess, made by putting other elements into another crystal's structure, and relaxing or resizing it with learned potentials"}, "values": {"r²SCAN_gap_without_the_coupling_eV": 1.84, "r²SCAN_gap_with_the_coupling_eV": 1.74, "valence_top_at": "near k = (0.08, 0, −0.5)", "conduction_bottom_at": "near k = (0.5, 0.46, 0)", "valence_spin_splitting_meV": 0, "valence_spin_splitting_coefficient_α_eV_Å": 0, "conduction_spin_splitting_meV": 0, "conduction_spin_splitting_coefficient_α_eV_Å": 0}, "ground_state": {"method": "r²SCAN+rVV10", "program": "dft", "energy_above_hull_meV_per_atom": 7, "magnetic_order": "none"}, "notes_on_the_results": {"notes": ["Without the coupling, neither edge is a threefold level that lies clear of the other bands, so no split-off energy is given.", "The remaining notes are on the crystal's structure and ground state.", "Learned potentials relaxed some other structures of this formula and put them higher, and DFT didn't calculate them, so one may still be lower."]}, "run_times": {"this_property": ["r²SCAN single point, 2 runs (12 atoms): 11 s (24 k-points) and 25 s (120 k-points) on 4 vCPUs (Intel Xeon).", "r²SCAN single point with band energies (12 atoms, 24 k-points, bands at 71 k-points): 16 s on 16 vCPUs (Intel Xeon).", "r²SCAN single point with band energies, 3 runs (12 atoms, 24 k-points): from 15 s (bands at 9 k-points) to 27 s (bands at 31 k-points) on 4 vCPUs (Intel Xeon), summing to 58 s.", "r²SCAN+SOC single point with band energies (12 atoms, 24 k-points, with a search for the band edges over many further k-points): 13 s on 16 vCPUs (Intel Xeon).", "Together these used 14 vCPU-minutes."]}}